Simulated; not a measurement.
{"series": "Interstitial F at the interface, for amorphous Al₂O₃ between electrodes, by the electrode", "what_changes": "the electrode", "about": "These values are gathered from the members' own records, and the series may have further members that aren't given here. A pair of members is compared in the methods that have both. The methods disagree on it if two put it in opposite orders, each by more than any stated margin, and it's otherwise too close to tell if one is within that margin. Signs are counted likewise. A percentage is null where the mean size is within the margin. Agreement between methods doesn't show that they're right.", "quantities": [{"quantity": "the formation energy at the electrode's Fermi level, with atoms from their elements, in eV", "methods_and_checks": ["Plane-wave PAW DFT, with waves that fade out about a cutoff of 510 eV and end at 561, a shifted 2×2×1 k-mesh and 0.2 eV of Gaussian smearing, extrapolated to none. The meta-GGA r²SCAN relaxed all the atoms, and so did the screened hybrid HSE06 for a defect that was put over 3.5 Å into the oxide. The other values, with the meta-GGA LAK's and the GGA PBEsol's, are single points on r²SCAN's structures. Each functional's last run had a search for lower electronic states, and a free spin unless a note says otherwise. A hybrid gives the oxide the widest gap of these, and is the least suited to the metal. Against 10 measured barriers for electrons, in stacks with stoichiometric interfaces, HSE06 was 1.34 eV off on average (42% of their size), mostly too low. That failed our check, as it did no better between like cases than predicting no change. Against 8 measured barriers for electrons, in stacks with oxidised interfaces, HSE06 was 0.80 eV off on average (25% of their size), mostly too low. That failed our check, as it did no better between like cases than predicting no change. A defect's shift of the barrier had the measured sign in 9 of 9 cases in HSE06, as a median over sites, though 7 of those medians were under 0.1 eV. No formation energy or size of a shift was checked. The members also differ in their sites' own bonding. Each stack has its own density, of 6 to 11 × 10¹³ defects per cm², and no energy is corrected to a lone defect."], "members": [{"member": "Ru(0001), 2.2 Å from the electrode's outer plane at interface 1", "note": "The barrier's shift is this form's, and not the defect's in general. In r²SCAN another form is 0.05 eV higher, and at this cell's density shifts it by +0.49 eV instead of +0.13. With a free spin HSE06 makes a false magnet of this electrode (0.30 μB on its average atom), so its values here have no spin. ", "HSE06": -3.39, "LAK": -3.86, "r²SCAN": -3.71, "PBEsol": -3.39}, {"member": "TaN(001) with 4.8 more O per nm², 2.0 Å from the electrode's outer plane at interface 1", "note": "The barrier's shift is this form's, and not the defect's in general. In r²SCAN another form, in which no atom has left its site, is 0.03 eV higher, and at this cell's density shifts it by +0.44 eV instead of +0.12. In r²SCAN this glass's bands lie about 0.4 eV higher in its middle than near its faces, which a charged defect feels, and which the given edges average out. ", "HSE06": -3.03, "LAK": -3.26, "r²SCAN": -3.24, "PBEsol": -2.85}, {"member": "W(110) with 6.2 more O per nm², 1.8 Å from the electrode's outer plane at interface 1", "HSE06": -3.99, "LAK": -4.33, "r²SCAN": -4.26, "PBEsol": -3.93}], "agreement": {"margin": 0.05, "all methods": {"on_each_member's_sign": {"agree": 3, "disagree": 0}, "on_each_pair's_order": {"agree": 3, "disagree": 0}}, "LAK against HSE06": {"on_each_member's_sign": {"agree": 3, "disagree": 0}, "on_each_pair's_order": {"agree": 3, "disagree": 0}, "mean_difference": -0.347, "mean_absolute_difference_as_percent_of_the_mean_size": 10.0, "mean_absolute_difference_in_changes_between_members_as_percent_of_their_mean_size": 25.0}, "r²SCAN against HSE06": {"on_each_member's_sign": {"agree": 3, "disagree": 0}, "on_each_pair's_order": {"agree": 3, "disagree": 0}, "mean_difference": -0.267, "mean_absolute_difference_as_percent_of_the_mean_size": 7.7, "mean_absolute_difference_in_changes_between_members_as_percent_of_their_mean_size": 11.5}, "PBEsol against HSE06": {"on_each_member's_sign": {"agree": 3, "disagree": 0}, "on_each_pair's_order": {"agree": 3, "disagree": 0}, "mean_difference": 0.08, "mean_absolute_difference_as_percent_of_the_mean_size": 2.3, "mean_absolute_difference_in_changes_between_members_as_percent_of_their_mean_size": 18.7}}}, {"quantity": "the shift of the electron barrier at the nearer interface, scaled in proportion to 10¹⁴ defects per cm², in eV", "methods_and_checks": ["Plane-wave PAW DFT, with waves that fade out about a cutoff of 510 eV and end at 561, a shifted 2×2×1 k-mesh and 0.2 eV of Gaussian smearing, extrapolated to none. The meta-GGA r²SCAN relaxed all the atoms, and so did the screened hybrid HSE06 for a defect that was put over 3.5 Å into the oxide. The other values, with the meta-GGA LAK's and the GGA PBEsol's, are single points on r²SCAN's structures. Each functional's last run had a search for lower electronic states, and a free spin unless a note says otherwise. A hybrid gives the oxide the widest gap of these, and is the least suited to the metal. Against 10 measured barriers for electrons, in stacks with stoichiometric interfaces, HSE06 was 1.34 eV off on average (42% of their size), mostly too low. That failed our check, as it did no better between like cases than predicting no change. Against 8 measured barriers for electrons, in stacks with oxidised interfaces, HSE06 was 0.80 eV off on average (25% of their size), mostly too low. That failed our check, as it did no better between like cases than predicting no change. A defect's shift of the barrier had the measured sign in 9 of 9 cases in HSE06, as a median over sites, though 7 of those medians were under 0.1 eV. No formation energy or size of a shift was checked. The members also differ in their sites' own bonding. Each stack has its own density, of 6 to 11 × 10¹³ defects per cm², and no energy is corrected to a lone defect."], "members": [{"member": "Ru(0001), 2.2 Å from the electrode's outer plane at interface 1", "note": "The barrier's shift is this form's, and not the defect's in general. In r²SCAN another form is 0.05 eV higher, and at this cell's density shifts it by +0.49 eV instead of +0.13. With a free spin HSE06 makes a false magnet of this electrode (0.30 μB on its average atom), so its values here have no spin. ", "HSE06": 0.14, "LAK": 0.14, "r²SCAN": 0.12, "PBEsol": 0.1}, {"member": "TaN(001) with 4.8 more O per nm², 2.0 Å from the electrode's outer plane at interface 1", "note": "The barrier's shift is this form's, and not the defect's in general. In r²SCAN another form, in which no atom has left its site, is 0.03 eV higher, and at this cell's density shifts it by +0.44 eV instead of +0.12. In r²SCAN this glass's bands lie about 0.4 eV higher in its middle than near its faces, which a charged defect feels, and which the given edges average out. ", "HSE06": 0.15, "LAK": 0.15, "r²SCAN": 0.15, "PBEsol": 0.14}, {"member": "W(110) with 6.2 more O per nm², 1.8 Å from the electrode's outer plane at interface 1", "HSE06": 0.26, "LAK": 0.27, "r²SCAN": 0.26, "PBEsol": 0.22}], "agreement": {"margin": 0.02, "all methods": {"on_each_member's_sign": {"agree": 3, "disagree": 0}, "on_each_pair's_order": {"agree": 2, "disagree": 0, "too_close_to_tell": 1}}, "LAK against HSE06": {"on_each_member's_sign": {"agree": 3, "disagree": 0}, "on_each_pair's_order": {"agree": 2, "disagree": 0, "too_close_to_tell": 1}, "mean_difference": 0.00333, "mean_absolute_difference_as_percent_of_the_mean_size": 1.8, "mean_absolute_difference_in_changes_between_members_as_percent_of_their_mean_size": 8.3}, "r²SCAN against HSE06": {"on_each_member's_sign": {"agree": 3, "disagree": 0}, "on_each_pair's_order": {"agree": 2, "disagree": 0, "too_close_to_tell": 1}, "mean_difference": -0.00667, "mean_absolute_difference_as_percent_of_the_mean_size": 3.6, "mean_absolute_difference_in_changes_between_members_as_percent_of_their_mean_size": 16.7}, "PBEsol against HSE06": {"on_each_member's_sign": {"agree": 3, "disagree": 0}, "on_each_pair's_order": {"agree": 2, "disagree": 0, "too_close_to_tell": 1}, "mean_difference": -0.03, "mean_absolute_difference_as_percent_of_the_mean_size": 16.4, "mean_absolute_difference_in_changes_between_members_as_percent_of_their_mean_size": 25.0}}}]}